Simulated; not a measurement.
{"formula": "AgCrHfS4", "space_group": "P2", "property": "magnetic ordering temperature, exchange couplings and magnons", "method": {"name": "r²SCAN fit to collinear orders' energies, with a classical Monte Carlo", "program": "The DFT code and UppASD 6.0.2", "known_error": "On insulators in our tests, it came within a quarter of the measured ordering temperature for 8 of 17, and was mostly too high."}, "notes": ["The couplings are from the energies of collinear orders, with the relaxed crystal held. 19 runs were made, in cells of up to 28 atoms. The k-meshes have 16 to 36 points.", "The magnons are from linear spin-wave theory without anisotropy.", "The Curie–Weiss temperature is much rougher than an ordering temperature, and can have the wrong sign where couplings compete.", "A coupling's neighbours are the number of such pairs that an atom of its first site has, on average.", "With the same couplings, quantum spins S would have mean-field and Curie–Weiss temperatures (S + 1)/S times as large as these classical ones.", "For Cr, Mn, Fe and Ni, r²SCAN's couplings are about 1.2 to 2.2 times too strong (judging by Alaei et al., arXiv:2504.15764). Classical spins order too low, which partly hides that in the temperature.", "An element's sites are numbered as they come in the structure.", "The values leave out spin–orbit coupling.", "The remaining notes are on the crystal's structure and ground state.", "r²SCAN can choose the wrong magnetic order, or give one to a crystal that really has none."], "caution": "Some of these results are doubtful; see the notes after them.", "structure": {"cell": {"a": 6.168, "b": 7.142, "c": 6.552, "beta": 95.53}, "sites": [["Ag", "1a", 0, 0, 0], ["Ag", "1a", 0, 0.4364, 0], ["Cr", "1b", 0, 0.4087, 0.5], ["Cr", "1d", 0.5, 0.1538, 0.5], ["Hf", "1b", 0, -0.0827, 0.5], ["Hf", "1d", 0.5, 0.6451, 0.5], ["S", "2e", 0.1822, 0.6523, 0.7201], ["S", "2e", 0.1973, 0.1702, 0.7116], ["S", "2e", 0.3054, 0.3935, 0.2919], ["S", "2e", 0.3196, -0.0881, 0.282]], "relaxed_in": "r²SCAN", "starting_structure": "a calculated one from the Materials Project"}, "values": {"neel_temperature_K": 45, "mean_field_temperature_K": 106, "curie_weiss_temperature_K": 77, "model_keeps_the_order": true, "magnon_bandwidth_meV": 29, "fastest_magnon_speed_km_per_s": 3.6, "slowest_magnon_speed_km_per_s": 0.39, "mean_spins_with_what_they_induce_μB": {"Cr1": 3.0, "Cr2": 3.0}, "chief_couplings": [{"pair": "Cr1–Cr2", "distance_Å": 3.58, "neighbours": 2, "spins": "parallel", "J_meV": 9.6}, {"pair": "Cr1–Cr2", "distance_Å": 6.15, "neighbours": 2, "spins": "opposed", "J_meV": 0.17}, {"pair": "Cr1–Cr2", "distance_Å": 7.2, "neighbours": 2, "spins": "parallel", "J_meV": -0.23}, {"pair": "Cr1–Cr1", "distance_Å": 6.17, "neighbours": 2, "spins": "parallel", "J_meV": 0.8}, {"pair": "Cr1–Cr1", "distance_Å": 7.14, "neighbours": 2, "spins": "opposed", "J_meV": -2.4}, {"pair": "Cr2–Cr2", "distance_Å": 6.17, "neighbours": 2, "spins": "parallel", "J_meV": 3.5}, {"pair": "Cr2–Cr2", "distance_Å": 6.55, "neighbours": 2, "spins": "parallel", "J_meV": 0.6}, {"pair": "Cr2–Cr2", "distance_Å": 7.14, "neighbours": 2, "spins": "opposed", "J_meV": -1.7}]}, "ground_state": {"method": "r²SCAN", "program": "dft", "energy_above_hull_meV_per_atom": 24, "magnetic_order": "antiferromagnetic"}, "notes_on_the_results": {"notes": ["They are fitted to E = −Σ J e·e over pairs of unit vectors, so a positive J favours parallel spins. There are 9 couplings, out to 7.2 Å, which take in those of longer bonds. Of the couplings, 1 is too small to tell from none, and taken as none. The fit misses the energies by 0.08 meV per spin, where those energies span 24 meV per spin.", "All of one atom's couplings add up to: Cr1 +24.7, Cr2 +29.8 meV. In such a sum each counts as positive where it favours this order. In the model, parallel spins lie 3.7 meV per spin above this order, with the structure held.", "In the model this order is stable against every small turn, so no spiral, canting or other order lies lower.", "In one direction its order has next to no stiffness, since its layers or chains are hardly coupled or since couplings cancel, and a lone layer or chain of such spins never quite orders. So the Monte Carlo's figure is only an estimate: the temperature at which the order spreads across the finite sample that was simulated, or across one of its layers. Whether and where the real crystal orders would depend on its anisotropy and on quantum fluctuations, which are left out.", "The remaining notes are on the crystal's structure and ground state.", "The crystal's relaxation moved far from the starting structure.", "Another structure of this formula, one from the Materials Project in space group Imma, lies 21 meV per atom below the crystal.", "Without a U, the gap in r²SCAN of a compound with moments on an open d shell can be several times too narrow."]}, "run_times": {"this_property": ["r²SCAN single point, 17 runs (28 atoms, spin-polarised): from 9 s to 27 s (both of those: 16 k-points) on 16 vCPUs, summing to 5.3 min.", "r²SCAN single point, 2 runs (14 atoms, 36 k-points, spin-polarised): 31 s each on 4 vCPUs (Intel Xeon).", "UppASD, classical Heisenberg Monte Carlo temperature scan with the model's ground state and spin waves (4 spins and 22 couplings per cell, supercells of some thousands of spins): 95 s on 16 vCPUs (AMD EPYC).", "Together these used 1.9 vCPU-hours."]}}